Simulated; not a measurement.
{"formula": "Li4BaCu3F12", "space_group": "Im-3", "property": "magnetic ground state among collinear orders", "method": {"name": "r²SCAN", "program": "dft", "known_error": "On insulators without a U in our tests, it told rightly whether a magnet has a net moment or is an antiferromagnet in 124 of 135, missed measured ordered moments by 0.4 μB on average, and gave an order to 9 of 22 that really have none. Its competing phases and elements may have used any of our builds. Put on one zero, their energies agreed within 0.13 meV per atom in nine of ten, but about one magnetic run in fifty ended in another state."}, "notes": ["The moments are spins alone, and a site's is that within a sphere whose radius is about 0.4 of its atom's shortest bond."], "caution": "Some of these results are doubtful; see the notes after them.", "structure": {"cell": {"a": 7.532}, "sites": [["Li", "8c", 0.25, 0.25, 0.25], ["Ba", "2a", 0, 0, 0], ["Cu", "6b", 0, 0.5, 0.5], ["F", "24g", 0, 0.1745, 0.317]], "relaxed_in": "r²SCAN", "starting_structure": "a calculated one from the Alexandria database"}, "values": {"magnetic_order": "ferromagnetic", "kind_of_order_is_decided_in_this_method": false, "net_moment_μB_per_formula_unit": 3.0, "magnetisation_T": 0.16, "site_moments_μB": {"Cu": 0.76, "F": 0.06}, "list_of_orders": [{"order": "parallel spins", "energy_meV_per_magnetic_atom": 0}, {"order": "spins opposed in all of the Cu–Cu pairs at 3.77 Å", "energy_meV_per_magnetic_atom": 0.1}, {"order": "spins opposed in 1/3 of the Cu–Cu pairs at 3.77 Å", "energy_meV_per_magnetic_atom": 0.5}, {"order": "spins opposed in 2/3 of the Cu–Cu pairs at 3.77 Å", "energy_meV_per_magnetic_atom": 0.5}]}, "ground_state": {"method": "r²SCAN", "program": "dft", "energy_above_hull_meV_per_atom": 0}, "notes_on_the_results": {"notes": ["By their coarse meshes of k-points, the list's energies can be several meV off.", "The lowest orders that were compared lie within 1 meV per magnetic atom of each other, so in this method the crystal would order only below about 10 K, if at all, unless other pairs of spins couple more strongly.", "The magnetic order is undecided, since the lowest states are too close to rank with confidence. One of them has opposed spins and no net moment, and the values are for another.", "This is the lowest state found from five collinear starts. The list's distances and energies, per Cu, are from rougher runs with fewer k-points, on the structure relaxed from parallel spins. With the full k-points, and relaxed only where that promised a gain, the best other state lies 0.1 meV per Cu higher. The list leaves out the state without moments, which lies at +677.", "Without a U, the gap in r²SCAN of a compound with moments on an open d shell can be several times too narrow."]}}